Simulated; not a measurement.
{"formula": "K3NaBr4", "space_group": "Cmmm", "property": "refractive index and optical absorption", "method": {"name": "r²SCAN+rVV10 by independent particles, moved to HSE06's gap, without excitons, local fields, phonons or spin–orbit coupling", "program": "dft", "known_error": "In our tests on 54 crystals with direct gaps over 1.2 eV, it missed the refractive index measured below the gap by 3% on average, while Abbe numbers were about a quarter too high, and absorption near the edge was often only half the measured."}, "notes": ["The onsets rest on HSE06's gap, which is too narrow in such halides, and leave out excitons, which lower a real edge and so take back part of that error. In our tests on five, that gap lay from 1.5 eV under the measured edge of absorption to 0.3 above it.", "The remaining notes are on the crystal's structure and ground state.", "The gap of a halide in r²SCAN+rVV10 is typically 25 to 35% too narrow, by our tests."], "caution": "Some of these results are doubtful; see the notes after them.", "structure": {"cell": {"a": 9.059, "b": 12.775, "c": 4.511}, "sites": [["K", "2a", 0, 0, 0], ["K", "4f", 0.25, 0.25, 0.5], ["Na", "2b", 0.5, 0, 0], ["Br", "4h", 0.2673, 0, 0.5], ["Br", "4i", 0, 0.2599, 0]], "relaxed_in": "r²SCAN+rVV10", "starting_structure": "a calculated one from the Alexandria database"}, "values": {"refractive_index_at_long_wavelengths": 1.63, "electronic_permittivity": 2.66, "refractive_index_at_589_nm": 1.65, "refractive_index_at_589_nm_by_polarisation": {"along a": 1.66, "along b": 1.65, "along c": 1.65}, "birefringence_at_long_wavelengths": 0.001, "birefringence_at_589_nm": 0.001, "abbe_number": 38, "onset_of_direct_absorption_at_1_per_μm_eV": 5.54, "onset_above_band_gap_eV": 0.01, "onset_of_direct_absorption_at_10_per_μm_eV": 6.29, "direct_absorption_at_589_nm_per_μm": 0, "efficiency_of_an_ideal_solar_cell_0.5_μm_thick_by_direct_absorption_percent": 0.0}, "ground_state": {"method": "r²SCAN+rVV10", "program": "dft", "energy_above_hull_meV_per_atom": 17, "magnetic_order": "none"}, "notes_on_the_results": {"notes": ["Every transition is moved up by 0.60 eV, which makes the least direct gap 5.53 eV, as in HSE06. That is also its band gap.", "The transition across r²SCAN+rVV10's least direct gap, at Γ, is allowed: its Kane energy 2|p|²/m is 7.75 eV, as a mean over polarisations (7.9 along a, 7.9 along b and 7.5 along c). That is summed over the 3 transitions within about 0.03 eV of the lowest.", "Up to 13 eV, the mean ε₂, smoothed by 0.1 eV, has peaks of 4.8 at 8.2 eV and 4.5 at 10.8 eV.", "Spin–orbit coupling, which is left out, narrows the least direct gap by 0.18 eV, and may move the onsets by as much."]}, "run_times": {"this_property": ["HSE06 single point (8 atoms, 16 k-points): 7 s on 16 vCPUs (Intel Xeon).", "r²SCAN+rVV10 single point with independent-particle optics (8 atoms, 54 k-points, 78 bands, k·p interpolation between the k-points): 22 s on 4 vCPUs (AMD EPYC).", "r²SCAN+rVV10 single point with independent-particle optics (8 atoms, 54 k-points, 1 k-point for the optics, 25 empty bands): 12 s on 4 vCPUs (AMD EPYC).", "Together these used 4.1 vCPU-minutes."]}}